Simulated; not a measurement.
{"formula": "Li2PbGeBr6", "space_group": "R3", "property": "refractive index and optical absorption", "method": {"name": "r²SCAN+rVV10 by independent particles, moved to HSE06's gap, without excitons, local fields, phonons or spin–orbit coupling", "program": "dft", "known_error": "In our tests on 54 crystals with direct gaps over 1.2 eV, it missed the refractive index measured below the gap by 3% on average, while Abbe numbers were about a quarter too high, and absorption near the edge was often only half the measured."}, "notes": ["The onsets share the error of HSE06's gap. In our tests on 56 compounds of Tl, Pb or Bi, HSE06 without spin–orbit coupling missed the measured gap by 0.5 eV on average, and was usually too wide.", "If this is a halide perovskite, its gap with the coupling is far too narrow: in our tests by 0.5 eV with germanium, and in static cubic cells by 1.1 to 2.1 with tin and 1.5 with lead.", "Coordinates of k are in the reciprocal axes of the conventional cell.", "The remaining notes are on the crystal's structure and ground state.", "Without spin–orbit coupling, the gap in r²SCAN+rVV10 of a halide of Tl or Pb is typically about 10% too narrow.", "With spin–orbit coupling a gap in r²SCAN+rVV10 is usually too narrow, so it needn't be nearer the real one than the gap without."], "caution": "Some of these results are doubtful; see the notes after them.", "values": {"refractive_index_at_long_wavelengths": 2.14, "electronic_permittivity": 4.6, "refractive_index_at_589_nm": 2.25, "refractive_index_at_589_nm_by_polarisation": {"across c": 2.26, "along c": 2.23}, "birefringence_at_long_wavelengths": 0.02, "birefringence_at_589_nm": 0.025, "abbe_number": 14, "onset_of_direct_absorption_at_1_per_μm_eV": 3.79, "onset_above_band_gap_eV": 0.12, "onset_of_direct_absorption_at_10_per_μm_eV": 3.92, "direct_absorption_at_589_nm_per_μm": 0, "efficiency_of_an_ideal_solar_cell_0.5_μm_thick_by_direct_absorption_percent": 0.3}, "structure": {"cell": {"a": 7.114, "c": 19.051}, "sites": [["Li", "3a", 0, 0, 0], ["Li", "3a", 0, 0, 0.4831], ["Pb", "3a", 0, 0, 0.1874], ["Ge", "3a", 0, 0, 0.6731], ["Br", "9b", 0.0067, 0.3726, 0.7519], ["Br", "9b", 0.0113, 0.6078, 0.2549]], "relaxed_in": "r²SCAN+rVV10", "starting_structure": "a calculated one from the Alexandria database"}, "ground_state": {"method": "r²SCAN+rVV10", "program": "dft", "energy_above_hull_meV_per_atom": 30, "magnetic_order": "none"}, "notes_on_the_results": {"notes": ["Every transition is moved up by 0.48 eV, which makes the least direct gap 3.79 eV, as in HSE06. The band gap in HSE06 is 3.67 eV, and without phonons nothing is absorbed between the two.", "The transition across r²SCAN+rVV10's least direct gap, at a point near k = (0, 0.06, 0.11), is allowed: its Kane energy 2|p|²/m is 1.12 eV, as a mean over polarisations (1.6 across c and 0.08 along c). Another strong transition lies only 0.04 eV higher, and isn't counted.", "The polarisations' onsets lie close together: their spread, from where one reaches 1 per μm to where all do, is 0.03 eV.", "Up to 11 eV, the mean ε₂, smoothed by 0.1 eV, has a peak of 7.9 at 5.3 eV.", "Spin–orbit coupling, which is left out, narrows the least direct gap by 0.68 eV, and may move the onsets by as much. A solar cell's efficiency could be far from this one."]}, "run_times": {"this_property": ["HSE06 single point with band energies (10 atoms, 25 k-points, bands at 5 k-points): 21 s on 16 vCPUs (Intel Xeon).", "r²SCAN+rVV10 single point with independent-particle optics (10 atoms, 4×4×4 k-mesh, 88 bands, k·p interpolation between the k-points): 46 s on 4 vCPUs (Intel Xeon).", "r²SCAN+rVV10 single point with independent-particle optics (10 atoms, 4×4×4 k-mesh, 1 k-point for the optics, 22 empty bands): 56 s on 4 vCPUs (Intel Xeon).", "Together these used 12 vCPU-minutes."]}}